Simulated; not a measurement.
{"formula": "Ca5Ge2N6", "space_group": "C2/c", "property": "infrared spectrum", "method": {"name": "r²SCAN, from the harmonic vibrations at Γ and the Born charges", "program": "dft", "known_error": "In our tests of r²SCAN on 200 measured infrared and Raman lines of 41 crystals, half of the frequencies were within 1.6% and nine in ten within 7%, soft ones worst, but no intensity was compared with a measurement."}, "notes": ["By symmetry, the optical modes are 19Ag + 20Bg, seen in Raman spectra alone; and 18Au + 18Bu, seen in infrared spectra alone.", "Only a few kinds of bond are examined in naming a mode's motion, so it may also stretch others.", "The lines are at their harmonic, transverse frequencies. Stability away from Γ wasn't calculated. Intensities are areas, averaged over directions and for a mole of the formula as it's written. A relative one has the largest as 100, and is null where symmetry forbids the line. Brackets give the direction of the field that is absorbed. Only the main shares of the kinetic energy are given.", "The remaining notes are on the crystal's structure and ground state.", "The gap in r²SCAN is typically 20 to 30% too narrow, by our tests."], "caution": "Some of these results are doubtful; see the notes after them.", "structure": {"cell": {"a": 10.171, "b": 6.001, "c": 12.987, "beta": 99.45}, "sites": [["Ca", "4e", 0, 0.1219, 0.25], ["Ca", "8f", 0.0753, 0.2466, 0.0055], ["Ca", "8f", 0.1513, 0.4084, 0.7157], ["Ge", "8f", 0.2199, 0.3731, 0.4201], ["N", "8f", 0.0495, 0.4587, 0.3707], ["N", "8f", 0.1522, 0.0286, 0.6553], ["N", "8f", 0.2284, 0.0482, 0.4363]], "relaxed_in": "r²SCAN", "starting_structure": "a calculated one from the Materials Project"}, "values": {"infrared_active_lines": 36, "strongest_line_cm-1": 688, "its_intensity_km_per_mol": 1736, "total_intensity_km_per_mol": 12840, "highest_polar_longitudinal_frequency_cm-1": 811, "lines": [{"frequency_cm-1": 57, "symmetry": "Bg", "relative_intensity": null, "raman_active": true, "kinetic_energy": "Ca 67%, Ge 20%"}, {"frequency_cm-1": 68, "symmetry": "Bu (⊥ b)", "relative_intensity": 0, "raman_active": false, "kinetic_energy": "Ca 58%, Ge 30%"}, {"frequency_cm-1": 77, "symmetry": "Au (∥ b)", "relative_intensity": 3, "raman_active": false, "kinetic_energy": "Ca 84%"}, {"frequency_cm-1": 93, "symmetry": "Bu (⊥ b)", "relative_intensity": 35, "raman_active": false, "kinetic_energy": "Ca 66%, Ge 18%, N 16%"}, {"frequency_cm-1": 96, "symmetry": "Ag", "relative_intensity": null, "raman_active": true, "kinetic_energy": "Ca 85%"}, {"frequency_cm-1": 106, "symmetry": "Bg", "relative_intensity": null, "raman_active": true, "kinetic_energy": "Ca 59%, N 22%, Ge 20%"}, {"frequency_cm-1": 110, "symmetry": "Bu (⊥ b)", "relative_intensity": 4, "raman_active": false, "kinetic_energy": "Ca 83%"}, {"frequency_cm-1": 112, "symmetry": "Ag", "relative_intensity": null, "raman_active": true, "kinetic_energy": "Ca 60%, Ge 26%"}, {"frequency_cm-1": 119, "symmetry": "Au (∥ b)", "relative_intensity": 5, "raman_active": false, "kinetic_energy": "Ge 44%, N 28%, Ca 27%", "motion": "shifts Ge₂N₆ groups"}, {"frequency_cm-1": 133, "symmetry": "Bg", "relative_intensity": null, "raman_active": true, "kinetic_energy": "Ca 72%, N 16%"}, {"frequency_cm-1": 147, "symmetry": "Au (∥ b)", "relative_intensity": 0, "raman_active": false, "kinetic_energy": "Ca 73%, Ge 20%"}, {"frequency_cm-1": 159, "symmetry": "Bg", "relative_intensity": null, "raman_active": true, "kinetic_energy": "Ca 74%, Ge 19%"}, {"frequency_cm-1": 163, "symmetry": "Ag", "relative_intensity": null, "raman_active": true, "kinetic_energy": "Ca 46%, Ge 34%, N 21%"}, {"frequency_cm-1": 168, "symmetry": "Au (∥ b)", "relative_intensity": 3, "raman_active": false, "kinetic_energy": "Ca 82%"}, {"frequency_cm-1": 173, "symmetry": "Bu (⊥ b)", "relative_intensity": 19, "raman_active": false, "kinetic_energy": "Ca 59%, Ge 22%, N 19%"}, {"frequency_cm-1": 180, "symmetry": "Ag", "relative_intensity": null, "raman_active": true, "kinetic_energy": "Ca 72%, Ge 23%"}, {"frequency_cm-1": 188, "symmetry": "Au (∥ b)", "relative_intensity": 0, "raman_active": false, "kinetic_energy": "Ge 64%, Ca 21%", "motion": "shifts Ge₂N₆ groups"}, {"frequency_cm-1": 198, "symmetry": "Bg", "relative_intensity": null, "raman_active": true, "kinetic_energy": "Ca 69%, Ge 20%"}, {"frequency_cm-1": 201, "symmetry": "Bg", "relative_intensity": null, "raman_active": true, "kinetic_energy": "Ca 88%"}, {"frequency_cm-1": 202, "symmetry": "Bu (⊥ b)", "relative_intensity": 4, "raman_active": false, "kinetic_energy": "Ca 82%"}, {"frequency_cm-1": 202, "symmetry": "Ag", "relative_intensity": null, "raman_active": true, "kinetic_energy": "Ca 76%, Ge 20%"}, {"frequency_cm-1": 213, "symmetry": "Bg", "relative_intensity": null, "raman_active": true, "kinetic_energy": "Ca 53%, N 27%, Ge 19%"}, {"frequency_cm-1": 213, "symmetry": "Bu (⊥ b)", "relative_intensity": 3, "raman_active": false, "kinetic_energy": "Ca 78%"}, {"frequency_cm-1": 219, "symmetry": "Au (∥ b)", "relative_intensity": 5, "raman_active": false, "kinetic_energy": "Ca 88%"}, {"frequency_cm-1": 230, "symmetry": "Ag", "relative_intensity": null, "raman_active": true, "kinetic_energy": "Ca 50%, N 38%"}, {"frequency_cm-1": 235, "symmetry": "Bg", "relative_intensity": null, "raman_active": true, "kinetic_energy": "Ca 52%, N 24%, Ge 23%"}, {"frequency_cm-1": 236, "symmetry": "Ag", "relative_intensity": null, "raman_active": true, "kinetic_energy": "Ca 69%, Ge 22%"}, {"frequency_cm-1": 238, "symmetry": "Bu (⊥ b)", "relative_intensity": 6, "raman_active": false, "kinetic_energy": "Ca 56%, N 35%"}, {"frequency_cm-1": 240, "symmetry": "Au (∥ b)", "relative_intensity": 31, "raman_active": false, "kinetic_energy": "Ca 71%, Ge 15%"}, {"frequency_cm-1": 253, "symmetry": "Ag", "relative_intensity": null, "raman_active": true, "kinetic_energy": "Ca 50%, N 46%"}, {"frequency_cm-1": 263, "symmetry": "Ag", "relative_intensity": null, "raman_active": true, "kinetic_energy": "Ca 75%"}, {"frequency_cm-1": 264, "symmetry": "Bg", "relative_intensity": null, "raman_active": true, "kinetic_energy": "Ca 54%, N 37%"}, {"frequency_cm-1": 266, "symmetry": "Au (∥ b)", "relative_intensity": 0, "raman_active": false, "kinetic_energy": "Ca 96%"}, {"frequency_cm-1": 275, "symmetry": "Bu (⊥ b)", "relative_intensity": 26, "raman_active": false, "kinetic_energy": "N 55%, Ca 35%"}, {"frequency_cm-1": 275, "symmetry": "Au (∥ b)", "relative_intensity": 0, "raman_active": false, "kinetic_energy": "N 82%, Ca 15%", "motion": "bends Ge₂N₆ groups"}, {"frequency_cm-1": 283, "symmetry": "Bg", "relative_intensity": null, "raman_active": true, "kinetic_energy": "Ca 49%, N 28%, Ge 23%"}, {"frequency_cm-1": 295, "symmetry": "Ag", "relative_intensity": null, "raman_active": true, "kinetic_energy": "Ca 46%, N 36%, Ge 18%"}, {"frequency_cm-1": 296, "symmetry": "Bu (⊥ b)", "relative_intensity": 36, "raman_active": false, "kinetic_energy": "Ca 84%"}, {"frequency_cm-1": 302, "symmetry": "Bg", "relative_intensity": null, "raman_active": true, "kinetic_energy": "Ca 91%"}, {"frequency_cm-1": 302, "symmetry": "Au (∥ b)", "relative_intensity": 14, "raman_active": false, "kinetic_energy": "Ca 74%, N 21%"}, {"frequency_cm-1": 315, "symmetry": "Ag", "relative_intensity": null, "raman_active": true, "kinetic_energy": "Ge 38%, N 36%, Ca 27%", "motion": "bends Ge₂N₆ groups"}, {"frequency_cm-1": 320, "symmetry": "Bg", "relative_intensity": null, "raman_active": true, "kinetic_energy": "N 68%, Ge 22%", "motion": "bends Ge₂N₆ groups"}, {"frequency_cm-1": 322, "symmetry": "Bu (⊥ b)", "relative_intensity": 20, "raman_active": false, "kinetic_energy": "Ca 85%"}, {"frequency_cm-1": 341, "symmetry": "Bg", "relative_intensity": null, "raman_active": true, "kinetic_energy": "N 50%, Ge 29%, Ca 21%", "motion": "bends Ge₂N₆ groups"}, {"frequency_cm-1": 346, "symmetry": "Ag", "relative_intensity": null, "raman_active": true, "kinetic_energy": "N 55%, Ca 30%"}, {"frequency_cm-1": 356, "symmetry": "Bu (⊥ b)", "relative_intensity": 82, "raman_active": false, "kinetic_energy": "N 80%", "motion": "bends Ge₂N₆ groups"}, {"frequency_cm-1": 359, "symmetry": "Ag", "relative_intensity": null, "raman_active": true, "kinetic_energy": "N 62%, Ge 29%", "motion": "bends Ge₂N₆ groups"}, {"frequency_cm-1": 363, "symmetry": "Bu (⊥ b)", "relative_intensity": 1, "raman_active": false, "kinetic_energy": "N 91%", "motion": "bends Ge₂N₆ groups"}, {"frequency_cm-1": 369, "symmetry": "Bg", "relative_intensity": null, "raman_active": true, "kinetic_energy": "Ge 41%, N 41%, Ca 18%", "motion": "bends Ge₂N₆ groups"}, {"frequency_cm-1": 375, "symmetry": "Au (∥ b)", "relative_intensity": 68, "raman_active": false, "kinetic_energy": "N 84%", "motion": "bends Ge₂N₆ groups"}, {"frequency_cm-1": 387, "symmetry": "Au (∥ b)", "relative_intensity": 1, "raman_active": false, "kinetic_energy": "N 95%", "motion": "bends Ge₂N₆ groups"}, {"frequency_cm-1": 388, "symmetry": "Bg", "relative_intensity": null, "raman_active": true, "kinetic_energy": "N 91%", "motion": "bends Ge₂N₆ groups"}, {"frequency_cm-1": 391, "symmetry": "Bu (⊥ b)", "relative_intensity": 3, "raman_active": false, "kinetic_energy": "N 88%", "motion": "bends Ge₂N₆ groups"}, {"frequency_cm-1": 400, "symmetry": "Ag", "relative_intensity": null, "raman_active": true, "kinetic_energy": "N 90%", "motion": "bends Ge₂N₆ groups"}, {"frequency_cm-1": 405, "symmetry": "Bu (⊥ b)", "relative_intensity": 43, "raman_active": false, "kinetic_energy": "N 70%, Ge 27%", "motion": "bends Ge₂N₆ groups"}, {"frequency_cm-1": 406, "symmetry": "Au (∥ b)", "relative_intensity": 5, "raman_active": false, "kinetic_energy": "N 71%, Ge 21%", "motion": "bends Ge₂N₆ groups"}, {"frequency_cm-1": 421, "symmetry": "Au (∥ b)", "relative_intensity": 3, "raman_active": false, "kinetic_energy": "N 91%", "motion": "bends Ge₂N₆ groups"}, {"frequency_cm-1": 431, "symmetry": "Ag", "relative_intensity": null, "raman_active": true, "kinetic_energy": "N 86%", "motion": "bends Ge₂N₆ groups"}, {"frequency_cm-1": 457, "symmetry": "Bg", "relative_intensity": null, "raman_active": true, "kinetic_energy": "N 85%", "motion": "bends Ge₂N₆ groups"}, {"frequency_cm-1": 491, "symmetry": "Bu (⊥ b)", "relative_intensity": 4, "raman_active": false, "kinetic_energy": "N 83%, Ge 16%", "motion": "stretches Ge–N"}, {"frequency_cm-1": 492, "symmetry": "Au (∥ b)", "relative_intensity": 71, "raman_active": false, "kinetic_energy": "N 81%, Ge 18%", "motion": "stretches Ge–N"}, {"frequency_cm-1": 528, "symmetry": "Ag", "relative_intensity": null, "raman_active": true, "kinetic_energy": "N 99%", "motion": "stretches Ge–N antisymmetrically"}, {"frequency_cm-1": 531, "symmetry": "Bg", "relative_intensity": null, "raman_active": true, "kinetic_energy": "N 97%", "motion": "stretches Ge–N"}, {"frequency_cm-1": 585, "symmetry": "Bu (⊥ b)", "relative_intensity": 72, "raman_active": false, "kinetic_energy": "N 80%, Ge 17%", "motion": "stretches Ge–N"}, {"frequency_cm-1": 593, "symmetry": "Ag", "relative_intensity": null, "raman_active": true, "kinetic_energy": "N 93%", "motion": "stretches Ge–N symmetrically"}, {"frequency_cm-1": 598, "symmetry": "Bg", "relative_intensity": null, "raman_active": true, "kinetic_energy": "N 92%", "motion": "stretches Ge–N symmetrically"}, {"frequency_cm-1": 650, "symmetry": "Au (∥ b)", "relative_intensity": 2, "raman_active": false, "kinetic_energy": "N 88%", "motion": "stretches Ge–N"}, {"frequency_cm-1": 688, "symmetry": "Bu (⊥ b)", "relative_intensity": 100, "raman_active": false, "kinetic_energy": "N 91%", "motion": "stretches Ge–N"}, {"frequency_cm-1": 695, "symmetry": "Bg", "relative_intensity": null, "raman_active": true, "kinetic_energy": "N 87%", "motion": "stretches Ge–N antisymmetrically"}, {"frequency_cm-1": 702, "symmetry": "Ag", "relative_intensity": null, "raman_active": true, "kinetic_energy": "N 90%", "motion": "stretches Ge–N antisymmetrically"}, {"frequency_cm-1": 705, "symmetry": "Au (∥ b)", "relative_intensity": 2, "raman_active": false, "kinetic_energy": "N 89%", "motion": "stretches Ge–N antisymmetrically"}, {"frequency_cm-1": 742, "symmetry": "Bu (⊥ b)", "relative_intensity": 59, "raman_active": false, "kinetic_energy": "N 95%", "motion": "stretches Ge–N"}, {"frequency_cm-1": 763, "symmetry": "Ag", "relative_intensity": null, "raman_active": true, "kinetic_energy": "N 94%", "motion": "stretches Ge–N"}, {"frequency_cm-1": 764, "symmetry": "Bg", "relative_intensity": null, "raman_active": true, "kinetic_energy": "N 94%", "motion": "stretches Ge–N symmetrically"}, {"frequency_cm-1": 765, "symmetry": "Au (∥ b)", "relative_intensity": 8, "raman_active": false, "kinetic_energy": "N 93%", "motion": "stretches Ge–N"}]}, "ground_state": {"method": "r²SCAN", "program": "dft", "energy_above_hull_meV_per_atom": 14, "magnetic_order": "none"}, "notes_on_the_results": {"notes": ["The second strongest line, at 356 cm⁻¹, is 82% as strong as the strongest, so a small error could make them change places.", "The Born charges, as means over directions and each element's atoms, are 2.33 for Ca, 2.58 for Ge and −2.80 for N. A line's dipole needn't follow from the mean Born charges, since their principal values run from 1.66 to 2.83 for Ca, from 1.81 to 3.15 for Ge and from −3.67 to −2.23 for N.", "The remaining notes are on the crystal's structure and ground state.", "The crystal lies 14 meV per atom above another structure of this formula, one built by analogy with a form of Ca₅Si₂N₆, in space group C2/m."]}, "run_times": {"this_property": ["r²SCAN DFPT Γ-point phonons, permittivity and Born charges with their ground state (26 atoms, 50 k-points, further k-points of its own for the field's response): 88 s on 16 vCPUs (AMD EPYC)."]}}